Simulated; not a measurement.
{"formula": "Pt4AlSi", "space_group": "P4/mmm", "property": "optical response and colour of a metal", "method": {"name": "r²SCAN", "program": "dft", "known_error": "In our tests on 21 metals, its reflectance near 633 nm missed the measured one by 4 percentage points in the median, but by 19 to 28 in copper, TiN and AuAl₂, and in an earlier test by 38 in VN."}, "notes": ["The spectrum is that of independent particles, without local fields or spin–orbit coupling. The free electrons' damping isn't calculated, but taken as 0.1 eV. The transitions between bands are smeared by 0.1 eV, and their lifetimes, which would smooth peaks and dips, are left out.", "A reflectance is a flat surface's at normal incidence, and the colour is that of its mirror reflection in daylight. They and ε are means over polarisations. The film is free-standing and has that mean ε, and the sunlight is AM1.5G. The sphere is far smaller than the wavelength, and a value for a range is a mean over photon energy.", "The lowest plasmon is taken as the first energy at which ε₁ rises through zero with an ε₂ under 2, or under 5 if that zero is sharp. The strongest peak of energy loss can lie far higher. Over 8 eV ε₁ often grazes zero, so the plasmon can be many eV wide, and another zero could have counted. Its energy hasn't been tested against measurement."], "structure": {"cell": {"a": 4.045, "c": 5.736}, "sites": [["Pt", "4i", 0, 0.5, 0.2553], ["Al", "1a", 0, 0, 0], ["Si", "1d", 0.5, 0.5, 0.5]], "relaxed_in": "r²SCAN", "starting_structure": "a guess, made by putting other elements into another crystal's structure, and relaxing or resizing it with learned potentials"}, "values": {"unscreened_plasma_energy_of_free_electrons_eV": 6.33, "polarisation_of_plasmon_and_onset": "none, as they are those of the mean ε", "lowest_plasmon_eV": 20.51, "interband_onset_eV": null, "reflectance_percent": {"450 nm": 59, "550 nm": 66, "633 nm": 64, "650 nm": 65}, "permittivity_at_633_nm": {"ε1": -8.7, "ε2": 25}, "interband_ε2": {"0.5 eV": 24, "0.75 eV": 26, "1 eV": 35, "1.25 eV": 33, "1.5 eV": 30, "2 eV": 24, "3 eV": 9.7, "5 eV": 6.5}, "plasmonic_quality_−ε1/ε2_at_633_nm": 0.35, "colour_CIELAB": {"L*": 85, "a*": -4, "b*": 6, "C*": 7}, "sunlight_absorbed_by_an_opaque_piece_percent": 34, "daylight_through_a_10_nm_film_percent": 20, "width_of_hyperbolic_range_eV": 0.0, "absorption_of_a_small_sphere_in_water_um2_per_um3": {"400 to 700 nm": 17, "700 to 1350 nm": 4.3}, "mean_interband_ε2_from_800_to_2500_nm": 30}, "ground_state": {"method": "r²SCAN", "program": "dft", "energy_above_hull_meV_per_atom": 0, "magnetic_order": "none"}, "notes_on_the_results": {"notes": ["The mean ε₁ first rises through zero at 7.11 eV, but with an ε₂ of 4.0 that is too damped to count as a plasmon. With such a loss a zero counts only if its width is under a fifth of its energy, and this one's width is more than that energy. The lowest zero that is sharp, or has little loss, is the plasmon at 20.51 eV.", "Up to 8 eV, the mean ε₂ of the transitions between bands has a local peak of 35 at 1.1 eV. It is already over 1 at 0.3 eV, the lowest energy that is looked at, so no onset is given. A clear window, in which it stays under 1 just above the plasmon, is looked for only where the plasmon lies under 5 eV.", "The absorption of a small sphere of it in water has no strong, clear peak between 0.5 and 5 eV, but rises to 71 μm² per μm³ by 5 eV. The sphere's plasmon needs ε₁ near −3.5 and a small ε₂.", "From 6.95 eV to 7.31 eV, ε₁ is negative for one polarisation and positive for another, and that is the widest of several such stretches. But to count as hyperbolic it has to be larger in size than ε₂ in both, and no such range is 0.05 eV wide. Within that stretch it comes nearest at 7.05 eV, where ε is −0.16 + 4.1i across c and 0.16 + 4.0i along c."]}, "run_times": {"this_property": ["r²SCAN single point with independent-particle optics (6 atoms, 640 k-points, 49 empty bands, k·p interpolation between the k-points): 10 min on 4 vCPUs (Intel Xeon)."]}}